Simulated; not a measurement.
{"subject": "A step of wet etching: the Si–O bond of Si(OH)₂F–OSi(OH)₃, attacked in water by acetic acid, with 3 further water molecules", "context": "The cluster is a free molecule that stands for one site of SiO₂, with no lattice to hold it. The etchant is met in etchants and developers with acetic acid. Clusters and etchants are crossed systematically, so this needn't be a workable etch, and one step's rate isn't a film's etch rate.", "cluster_smiles": "O[Si](O)(O)[O:2][Si:1](O)(O)F", "etchant_smiles": "[OH:3]C(C)=O", "numbered_atoms": "1 is the centre, 2 leaves it, and 3 or an atom like it attacks. Protons on N, O, S and halogens are free to move, so the names are of the starting forms.", "total_charge": 0, "method": {"search": "A learned potential (OrbMol-v2), with a correction for the solvent that we fitted to DFT, searched at random for the complexes, intermediates and saddles, with protons passing directly or by way of the other molecules. It kept only paths on which the named etchant breaks the named bond, though a water may bind the centre too, and which leave the cluster's other bonds whole. So an attack by another of the molecules, on another bond or on a capping group may be faster. Most of that search ran on a quicker network that we taught to copy the potential, which then refined the lowest. All structures are closed shells, so no path by way of radicals, or of the solid's own electrons and holes, was searched.", "structures_and_vibrations": "B3LYP-D4 in PySCF, in a C-PCM continuum of water with SMD's radii (but at least 2 Å for metals), then converged the lowest candidates, followed each saddle downhill to both its ends by relaxations in short steps, and gave the vibrations, by differences of its forces. Its basis is def2-SVP on H to F, and def2-TZVP on heavier atoms without the main groups' f functions, with diffuse functions on N, chalcogens and halogens. Every structure, vibration and energy here is from DFT or beyond. ", "energies": "Final energies are single points by PySCF, in the def2-TZVPD basis with density fitting, in SMD's continuum of water at 25 °C, with SMD18's radii for Br and I and at least 2 Å for each metal. Elements past Kr have def2's scalar-relativistic core potentials, and there is no other relativity, no spin–orbit coupling and no counterpoise correction. The second continuum is C-PCM, with 1.2 times the van der Waals radii (1.32 Å for H, and at least 2.4 Å for metals) and no surface tensions. The values in a vacuum are on the same structures. There most ions with two or more negative charges don't bind their last electrons, which only the basis holds in. CCSD(T) is a composite estimate of its basis limit in a vacuum, with ωB97M-V's solvation energy added: Hartree–Fock in quadruple zeta, MP2's correlation extrapolated from triple and quadruple zeta (both by PySCF), and Psi4's DLPNO-CCSD(T) less its local MP2 in triple zeta, with its normal cut-offs, but for a tight one on pairs and looser ones on triples. The bases are jun-cc-pV(n+d)Z for H, B to F and Al to Cl, cc-pwCVnZ for the d block, and aug-cc-pwCVnZ less its highest diffuse shell for the heavier p block, with core potentials from Cu on. The d block's outer cores and the heavier p block's d shells are correlated, and other cores are frozen. On 14 small reactions of ours, the local approximation was 0.014 eV (0.6% of their mean size) from canonical CCSD(T) on average, and at most 0.04 eV (3%), and bound every complex a little too weakly.", "charges_and_bond_orders": "Charges, Wiberg's bond orders (both in intrinsic atomic orbitals) and frontier levels are ωB97M-V's in SMD. Atoms are numbered by their lines in that point's own structure, and angles are in degrees.", "free_energies": "A free energy adds to each method's energy the zero-point and thermal terms of a rigid rotor and harmonic oscillator, with Grimme's free-rotor entropy for soft modes, at 1 mol/L. Each state is the lowest arrangement that was found for it, with no symmetry number or entropy of conformers, so values are for one bond. Changes of conformer and of hydrogen bonds, the moves of protons away from an intermediate's centre or within the reactants' and products' complexes, and a metal's uptake of water are all taken to be fast.", "barriers_and_rates": "The barrier is the largest rise in free energy along the path, from the separate reactants, their complex, or any intermediate that is reached before that rise's top. B3LYP-D4, with estimated thermal terms, judges which minima off the path are so reached. But where such a minimum seemed deep enough to raise the barrier, and its way in lay within about 30 kJ/mol of that top, ωB97M-V at 25 °C settles it for all methods. Every method's barrier is along the path that is lowest by ωB97M-V, which needn't be its own lowest. Rates are Eyring's, with no tunnelling or recrossing. The continuum is that of pure water at 25 °C at every temperature, which is a rough stand-in for a hot or concentrated bath, and its own entropy is counted in the energy. Bringing molecules together costs a gas's entropy here, so a barrier from the separate reactants probably grows too fast with temperature, by roughly 15 kJ/mol in 100 K, and these rates give no reliable activation energy."}, "known_errors": "These calculations missed their check against measurements, in every method. On 31 measured rates of molecules in water, ωB97M-V's barriers are 13 kJ/mol (17%) off on average, which is over a hundredfold in rate. It orders 49 of 53 clearly different pairs of molecules' rates rightly, but its differences are about as far off as the measured ones are large. Against 19 etch rates of Si, Ge and their compounds, each taken as one site's barrier, it's 27 kJ/mol (30%) off, and orders only 16 of 21 clear pairs rightly, so it doesn't predict selectivities. Its 22 activation energies are 30 kJ/mol (51%) too low on average. No molecule tested an oxidation, fluoride's attack on Si, or any bond of Si or Ge but Si–O, and nothing tested HfO₂, ZrO₂, a low-k film or any III–V compound but AlN. For Si–O bonds, ωB97M-V's barriers are 13 kJ/mol (19%) too high on average for four methylsiloxanes with H₃O⁺ and OH⁻, but 30 (30%) too low against six etch rates of silica. In our own tests, three new searches in place of the one, with an earlier and less thorough way of following them up, moved 102 barriers by 4 kJ/mol (6%) on average, 13 of them by over 10, and by at most 26. Converging and vibrating the structures again in a triple-zeta basis on every atom moved 21 smaller cases' barriers by 1.2 kJ/mol (1.4%) on average, and by at most 4. The forces leave out the grid's response. Adding it, on a finer grid, moved 34 structures' free energies by 0.3 kJ/mol on average (0.4% of a typical barrier), and by at most 3.", "separate_reactants": {"about": "The zero of every level is the cluster alone at 1 mol/L, and the etchant together with its waters at 1 mol/L, each in the continuum.", "cluster": {"centre": "Si6", "centre's_charge": 2.04, "centre's_neighbours": [{"atoms": "Si6–O5", "group": "O(Si), which leaves", "length_ang": 1.609, "bond_order": 0.73, "charge": -1.03, "hydrogen_bonds_accepted": 0}, {"atoms": "Si6–O7", "group": "OH", "length_ang": 1.621, "bond_order": 0.78, "charge": -0.91, "hydrogen_bonds_accepted": 0, "angle_from_the_leaving_atom": 114}, {"atoms": "Si6–O8", "group": "OH", "length_ang": 1.618, "bond_order": 0.78, "charge": -0.91, "hydrogen_bonds_accepted": 0, "angle_from_the_leaving_atom": 109}, {"atoms": "Si6–F9", "group": "F", "length_ang": 1.608, "bond_order": 0.63, "charge": -0.58, "hydrogen_bonds_accepted": 0, "angle_from_the_leaving_atom": 106}], "highest_filled_eV": -11.588, "lowest_empty_eV": 0.46, "imaginary_modes_counted_as_real_per_cm": ["20i"]}, "etchant_with_its_waters": {"molecules": "C₂H₄O₂ + 3 H₂O", "highest_filled_eV": -10.681}}, "mechanism": "associative: the centre takes a new group, and the bond breaks afterwards", "lowest_path_found": [{"point": "the reactants' complex", "molecules": "Si₂H₅O₆F + C₂H₄O₂ + 3 H₂O", "free_energy_at_25_C_kJ_per_mol": {"ωB97M-V": 6.4, "PBE0-D3(BJ)": -1.9, "r²SCAN-D4": -1.3, "LC-ωPBE-D3(BJ)": 8.0, "ωB97M-V in C-PCM": 5.5}, "energy_without_thermal_terms_by_ωB97M-V_kJ_per_mol": -68.0, "centre": "Si6", "centre's_charge": 2.01, "centre's_neighbours": [{"atoms": "Si6–O5", "group": "O(Si), which leaves", "length_ang": 1.617, "bond_order": 0.72, "charge": -1.03, "hydrogen_bonds_accepted": 0}, {"atoms": "Si6–O7", "group": "OH", "length_ang": 1.62, "bond_order": 0.78, "charge": -0.94, "hydrogen_bonds_accepted": 0, "angle_from_the_leaving_atom": 112}, {"atoms": "Si6–O8", "group": "OH", "length_ang": 1.621, "bond_order": 0.78, "charge": -0.94, "hydrogen_bonds_accepted": 0, "angle_from_the_leaving_atom": 111}, {"atoms": "Si6–F9", "group": "F", "length_ang": 1.605, "bond_order": 0.62, "charge": -0.59, "hydrogen_bonds_accepted": 0, "angle_from_the_leaving_atom": 108}]}, {"point": "saddle 1", "what": "Between the two ends of its descents, Si6–O13 forms.", "unstable_mode_per_cm": "130i", "that_mode_mostly_changes": ["Si6–O13"], "free_energy_at_25_C_kJ_per_mol": {"ωB97M-V": 33.7, "PBE0-D3(BJ)": 40.0, "r²SCAN-D4": 31.4, "LC-ωPBE-D3(BJ)": 40.0, "ωB97M-V in C-PCM": 35.4}, "energy_without_thermal_terms_by_ωB97M-V_kJ_per_mol": -43.4, "centre": "Si6", "centre's_charge": 1.97, "centre's_neighbours": [{"atoms": "Si6–O5", "group": "O(Si), which leaves", "length_ang": 1.62, "bond_order": 0.72, "charge": -1.02, "hydrogen_bonds_accepted": 0}, {"atoms": "Si6–O7", "group": "OH", "length_ang": 1.647, "bond_order": 0.73, "charge": -0.88, "hydrogen_bonds_accepted": 1, "angle_from_the_leaving_atom": 116}, {"atoms": "Si6–O8", "group": "OH", "length_ang": 1.647, "bond_order": 0.73, "charge": -0.88, "hydrogen_bonds_accepted": 1, "angle_from_the_leaving_atom": 116}, {"atoms": "Si6–F9", "group": "F", "length_ang": 1.643, "bond_order": 0.58, "charge": -0.61, "hydrogen_bonds_accepted": 0, "angle_from_the_leaving_atom": 100}, {"atoms": "Si6–O13", "group": "O(C)", "length_ang": 2.278, "bond_order": 0.19, "charge": -0.56, "hydrogen_bonds_accepted": 0, "angle_from_the_leaving_atom": 81}]}, {"point": "intermediate 1", "what": "an adduct", "molecules": "Si₂C₂H₉O₈F + 3 H₂O", "free_energy_at_25_C_kJ_per_mol": {"ωB97M-V": 31.8, "PBE0-D3(BJ)": 36.0, "r²SCAN-D4": 27.7, "LC-ωPBE-D3(BJ)": 35.0, "ωB97M-V in C-PCM": 34.3}, "energy_without_thermal_terms_by_ωB97M-V_kJ_per_mol": -48.6, "centre": "Si6", "centre's_charge": 1.93, "centre's_neighbours": [{"atoms": "Si6–O5", "group": "O(Si), which leaves", "length_ang": 1.641, "bond_order": 0.69, "charge": -1.02, "hydrogen_bonds_accepted": 0}, {"atoms": "Si6–O7", "group": "OH", "length_ang": 1.664, "bond_order": 0.71, "charge": -0.88, "hydrogen_bonds_accepted": 1, "angle_from_the_leaving_atom": 117}, {"atoms": "Si6–O8", "group": "OH", "length_ang": 1.663, "bond_order": 0.71, "charge": -0.88, "hydrogen_bonds_accepted": 1, "angle_from_the_leaving_atom": 117}, {"atoms": "Si6–F9", "group": "F", "length_ang": 1.678, "bond_order": 0.54, "charge": -0.63, "hydrogen_bonds_accepted": 0, "angle_from_the_leaving_atom": 95}, {"atoms": "Si6–O13", "group": "O(C)", "length_ang": 1.96, "bond_order": 0.34, "charge": -0.56, "hydrogen_bonds_accepted": 0, "angle_from_the_leaving_atom": 87}]}, {"point": "saddle 2", "what": "Between the two ends of its descents, H28 moves from O15 to O5.", "unstable_mode_per_cm": "571i", "that_mode_mostly_changes": ["O5–H28", "O15–H28"], "free_energy_at_25_C_kJ_per_mol": {"ωB97M-V": 68.6, "PBE0-D3(BJ)": 68.2, "r²SCAN-D4": 59.9, "LC-ωPBE-D3(BJ)": 68.6, "ωB97M-V in C-PCM": 77.8}, "energy_without_thermal_terms_by_ωB97M-V_kJ_per_mol": -5.7, "centre": "Si6", "centre's_charge": 1.93, "centre's_neighbours": [{"atoms": "Si6–O5", "group": "O(Si), which leaves", "length_ang": 1.824, "bond_order": 0.44, "charge": -0.93, "hydrogen_bonds_accepted": 1}, {"atoms": "Si6–O7", "group": "OH", "length_ang": 1.66, "bond_order": 0.72, "charge": -0.89, "hydrogen_bonds_accepted": 0, "angle_from_the_leaving_atom": 87}, {"atoms": "Si6–O8", "group": "OH", "length_ang": 1.658, "bond_order": 0.73, "charge": -0.92, "hydrogen_bonds_accepted": 0, "angle_from_the_leaving_atom": 88}, {"atoms": "Si6–F9", "group": "F", "length_ang": 1.697, "bond_order": 0.52, "charge": -0.64, "hydrogen_bonds_accepted": 0, "angle_from_the_leaving_atom": 178}, {"atoms": "Si6–O13", "group": "O(C)", "length_ang": 1.72, "bond_order": 0.56, "charge": -0.65, "hydrogen_bonds_accepted": 0, "angle_from_the_leaving_atom": 89}], "other_changing_bonds": [{"atoms": "O5–H28", "length_ang": 1.211, "bond_order": 0.41}, {"atoms": "O15–H28", "length_ang": 1.206, "bond_order": 0.42}]}, {"point": "intermediate 2", "what": "an adduct", "molecules": "Si₂C₂H₉O₈F + 3 H₂O", "free_energy_at_25_C_kJ_per_mol": {"ωB97M-V": 66.5, "PBE0-D3(BJ)": 69.0, "r²SCAN-D4": 62.3, "LC-ωPBE-D3(BJ)": 68.8, "ωB97M-V in C-PCM": 71.1}, "energy_without_thermal_terms_by_ωB97M-V_kJ_per_mol": -11.1, "centre": "Si6", "centre's_charge": 1.94, "centre's_neighbours": [{"atoms": "Si6–O5", "group": "OH(Si), which leaves", "length_ang": 1.882, "bond_order": 0.39, "charge": -0.86, "hydrogen_bonds_accepted": 0}, {"atoms": "Si6–O7", "group": "OH", "length_ang": 1.653, "bond_order": 0.72, "charge": -0.89, "hydrogen_bonds_accepted": 0, "angle_from_the_leaving_atom": 85}, {"atoms": "Si6–O8", "group": "OH", "length_ang": 1.651, "bond_order": 0.74, "charge": -0.91, "hydrogen_bonds_accepted": 0, "angle_from_the_leaving_atom": 87}, {"atoms": "Si6–F9", "group": "F", "length_ang": 1.682, "bond_order": 0.54, "charge": -0.63, "hydrogen_bonds_accepted": 0, "angle_from_the_leaving_atom": 178}, {"atoms": "Si6–O13", "group": "O(C)", "length_ang": 1.709, "bond_order": 0.58, "charge": -0.66, "hydrogen_bonds_accepted": 0, "angle_from_the_leaving_atom": 89}]}, {"point": "saddle 3", "what": "Between the two ends of its descents, Si6–O5 breaks.", "unstable_mode_per_cm": "124i", "that_mode_mostly_changes": ["O5–Si6"], "free_energy_at_25_C_kJ_per_mol": {"ωB97M-V": 70.9, "PBE0-D3(BJ)": 75.6, "r²SCAN-D4": 70.1, "LC-ωPBE-D3(BJ)": 76.9, "ωB97M-V in C-PCM": 78.0}, "energy_without_thermal_terms_by_ωB97M-V_kJ_per_mol": -5.6, "centre": "Si6", "centre's_charge": 1.98, "centre's_neighbours": [{"atoms": "Si6–O5", "group": "OH(Si), which leaves", "length_ang": 2.305, "bond_order": 0.19, "charge": -0.89, "hydrogen_bonds_accepted": 0}, {"atoms": "Si6–O7", "group": "OH", "length_ang": 1.63, "bond_order": 0.75, "charge": -0.89, "hydrogen_bonds_accepted": 0, "angle_from_the_leaving_atom": 79}, {"atoms": "Si6–O8", "group": "OH", "length_ang": 1.626, "bond_order": 0.78, "charge": -0.9, "hydrogen_bonds_accepted": 0, "angle_from_the_leaving_atom": 82}, {"atoms": "Si6–F9", "group": "F", "length_ang": 1.63, "bond_order": 0.59, "charge": -0.61, "hydrogen_bonds_accepted": 0, "angle_from_the_leaving_atom": 179}, {"atoms": "Si6–O13", "group": "O(C)", "length_ang": 1.674, "bond_order": 0.62, "charge": -0.67, "hydrogen_bonds_accepted": 0, "angle_from_the_leaving_atom": 83}]}, {"point": "the products' complex", "molecules": "SiC₂H₅O₄F + SiH₄O₄ + 3 H₂O", "free_energy_at_25_C_kJ_per_mol": {"ωB97M-V": 41.7, "PBE0-D3(BJ)": 37.6, "r²SCAN-D4": 33.8, "LC-ωPBE-D3(BJ)": 45.7, "ωB97M-V in C-PCM": 45.9}, "energy_without_thermal_terms_by_ωB97M-V_kJ_per_mol": -28.2, "centre": "Si6", "centre's_charge": 2.0, "centre's_neighbours": [{"atoms": "Si6–O5", "group": "OH(Si), which leaves", "length_ang": 3.767, "bond_order": 0, "charge": -0.9, "hydrogen_bonds_accepted": 1}, {"atoms": "Si6–O7", "group": "OH", "length_ang": 1.602, "bond_order": 0.83, "charge": -0.94, "hydrogen_bonds_accepted": 0}, {"atoms": "Si6–O8", "group": "OH", "length_ang": 1.602, "bond_order": 0.82, "charge": -0.93, "hydrogen_bonds_accepted": 0}, {"atoms": "Si6–F9", "group": "F", "length_ang": 1.601, "bond_order": 0.63, "charge": -0.58, "hydrogen_bonds_accepted": 0}, {"atoms": "Si6–O13", "group": "O(C)", "length_ang": 1.675, "bond_order": 0.61, "charge": -0.68, "hydrogen_bonds_accepted": 0}]}], "barrier": {"at_25_C_kJ_per_mol": {"ωB97M-V": 70.9, "PBE0-D3(BJ)": 77.5, "r²SCAN-D4": 71.4, "LC-ωPBE-D3(BJ)": 76.9, "ωB97M-V in C-PCM": 78.0}, "range_over_the_methods_kJ_per_mol": 7.1, "that_range_as_percent_of_ωB97M-V's_barrier": 10, "by_ωB97M-V_it_runs": "from the separate reactants to saddle 3", "its_parts_by_ωB97M-V_kJ_per_mol": {"energy_in_a_vacuum": -7.3, "the_continuum": 1.7, "zero_point_energy": 13.0, "thermal_enthalpy": -4.5, "minus_T_times_entropy": 68.0}, "the_same_rise_by_the_structures'_B3LYP-D4_kJ_per_mol": 71.6}, "rates": [{"celsius": 25, "barrier_by_ωB97M-V_kJ_per_mol": 70.9, "log10_of_the_rate_per_second_with_1_mol_per_L_of_etchant": {"ωB97M-V": 0.4, "PBE0-D3(BJ)": -0.8, "r²SCAN-D4": 0.3, "LC-ωPBE-D3(BJ)": -0.7, "ωB97M-V in C-PCM": -0.9}, "log10_of_the_dilute_rate_constant_from_the_separate_reactants_by_ωB97M-V_L_per_mol_s": 0.4}, {"celsius": 80, "barrier_by_ωB97M-V_kJ_per_mol": 83.2, "log10_of_the_rate_per_second_with_1_mol_per_L_of_etchant": {"ωB97M-V": 0.6, "PBE0-D3(BJ)": -0.1, "r²SCAN-D4": 0.7, "LC-ωPBE-D3(BJ)": -0.3, "ωB97M-V in C-PCM": -0.6}}], "net_reaction": {"about": "That bond's reaction with the neutral reagent, between separate molecules in the continuum with no explicit water, each at 1 mol/L but for water, which is pure. Against eight measured equilibria, ωB97M-V's net reactions are 28 kJ/mol (109%) too favourable for the four in which HF replaces a borate's OH, and 6 (47%) off on average for the rest.", "smiles": "CC(=O)O + O[Si](O)(O)O[Si](O)(O)F >> CC(=O)O[Si](O)(O)F + O[Si](O)(O)O", "free_energy_at_25_C_kJ_per_mol": {"ωB97M-V": 29.6, "PBE0-D3(BJ)": 31.5, "r²SCAN-D4": 30.0, "LC-ωPBE-D3(BJ)": 32.5, "CCSD(T)": 30.3, "ωB97M-V in C-PCM": 30.8}, "energy_without_thermal_terms_by_ωB97M-V_kJ_per_mol": 31.7}, "other_saddles_or_held_points": {"about": "These are the structures' own B3LYP-D4 energies, with no thermal terms, above the reactants' complex. None is on the paths above.", "list": [{"between": ["the products' complex", "intermediate 1"], "is_a_saddle": true, "energy_kJ_per_mol": 94.6, "changing_bonds_ang": ["O–Si 2.21", "O–H 1.04", "O–H 1.51"]}]}, "starts_in_the_search": 9800, "series": ["Si–OSi(OH)₃, with OH or F on the centre, in which what changes is the number of F groups on the centre", "M(OH)₂F–OM(OH)₃, in which what changes is the element M", "Si(OH)₂F–OSi(OH)₃ with each etchant"], "structures_ang": {"the separate cluster": ["O -1.373 -2.008 1.056", "Si -1.193 -0.834 -0.059", "O -0.459 -1.336 -1.431", "O -2.723 -0.322 -0.278", "O -0.245 0.373 0.488", "Si 1.176 1.127 0.499", "O 1.483 1.993 -0.837", "O 2.341 0.025 0.709", "F 1.125 2.130 1.755", "H -0.593 -2.498 1.358", "H -0.848 -2.066 -1.935", "H -2.898 0.391 -0.910", "H 0.929 2.752 -1.075", "H 3.277 0.275 0.660"], "the reactants' complex": ["O 1.329 1.759 -1.332", "Si 1.243 0.732 -0.075", "O 2.759 0.348 0.345", "O 0.476 -0.680 -0.433", "O 0.433 1.452 1.150", "Si -0.891 2.133 1.779", "O -1.264 3.518 1.025", "O -2.109 1.069 1.889", "F -0.565 2.555 3.293", "O 1.312 -3.099 0.243", "C 2.440 -3.171 0.925", "C 2.813 -4.566 1.326", "O 3.117 -2.182 1.205", "O -0.962 3.191 -1.630", "O -2.826 1.306 -2.332", "O -2.192 -0.456 -0.340", "H 0.538 2.326 -1.516", "H 2.909 -0.573 0.682", "H -0.521 -0.683 -0.440", "H -1.199 3.513 0.033", "H -2.242 0.458 1.117", "H 1.057 -2.155 0.002", "H 2.866 -5.204 0.431", "H 2.025 -4.978 1.976", "H 3.774 -4.572 1.853", "H -1.663 2.572 -1.954", "H -0.978 3.956 -2.225", "H -2.704 0.951 -3.228", "H -3.745 1.620 -2.310", "H -2.736 -1.258 -0.369", "H -2.493 0.116 -1.091"], "saddle 1": ["O 1.389 1.173 1.735", "Si 0.009 0.485 2.289", "O 0.084 0.375 3.923", "O -1.289 1.418 2.015", "O -0.169 -1.012 1.657", "Si -0.376 -1.925 0.334", "O -1.822 -1.770 -0.439", "O 0.989 -2.242 -0.532", "F -0.602 -3.396 1.030", "O 0.338 1.686 -2.166", "C 0.044 0.444 -1.862", "C -0.099 -0.477 -3.032", "O -0.071 0.090 -0.684", "O -2.943 0.777 -0.016", "O 0.879 3.173 -0.106", "O 2.905 -0.255 0.062", "H 1.977 0.634 1.132", "H 0.910 0.059 4.318", "H -1.890 1.212 1.248", "H -2.440 -2.509 -0.321", "H 1.326 -3.149 -0.463", "H 0.502 2.255 -1.333", "H 0.886 -0.936 -3.218", "H -0.812 -1.278 -2.806", "H -0.398 0.076 -3.931", "H -2.648 -0.133 -0.240", "H -3.851 0.675 0.309", "H 1.061 2.532 0.623", "H 0.113 3.688 0.193", "H 3.666 -0.669 0.496", "H 2.330 -1.001 -0.216"], "intermediate 1": ["O 1.641 1.175 1.857", "Si 0.153 0.641 2.242", "O 0.005 0.659 3.876", "O -1.000 1.668 1.697", "O -0.101 -0.868 1.685", "Si -0.234 -1.753 0.309", "O -1.741 -1.819 -0.393", "O 1.178 -2.157 -0.471", "F -0.383 -3.234 1.085", "O 0.049 1.488 -2.225", "C -0.017 0.246 -1.875", "C 0.012 -0.751 -2.984", "O -0.072 -0.058 -0.661", "O -3.024 0.585 0.325", "O -0.068 3.206 -0.356", "O 2.956 -0.010 -0.187", "H 2.123 0.768 1.088", "H 0.697 0.226 4.398", "H -1.789 1.273 1.226", "H -2.249 -2.616 -0.175", "H 1.521 -3.037 -0.253", "H -0.394 2.728 0.448", "H 1.050 -1.105 -3.087", "H -0.618 -1.615 -2.745", "H -0.299 -0.285 -3.927", "H -2.699 -0.294 0.026", "H -3.808 0.395 0.862", "H 0.033 2.153 -1.423", "H 0.813 3.538 -0.119", "H 3.826 -0.315 0.110", "H 2.438 -0.830 -0.353"], "saddle 2": ["O 0.563 2.003 2.066", "Si -0.818 1.320 1.542", "O -1.963 2.414 1.936", "O -1.100 -0.130 2.237", "O -0.686 1.091 -0.102", "Si -1.937 0.515 -1.297", "O -3.027 0.519 -0.046", "O -1.581 1.839 -2.229", "F -3.080 -0.085 -2.399", "O -0.440 -1.896 0.253", "C -0.245 -1.699 -0.949", "C 0.823 -2.408 -1.725", "O -0.944 -0.843 -1.658", "O 1.979 -2.024 1.694", "O 1.533 1.255 -1.041", "O 2.705 0.518 1.184", "H 1.405 1.522 1.884", "H -2.853 2.200 1.615", "H -0.991 -0.883 1.614", "H -3.920 0.221 -0.272", "H -2.059 1.868 -3.071", "H 2.506 -0.437 1.395", "H 1.645 -1.693 -1.892", "H 0.443 -2.712 -2.710", "H 1.202 -3.273 -1.168", "H 2.135 0.978 -0.281", "H 1.114 -2.101 1.237", "H 0.416 1.216 -0.588", "H 1.761 2.173 -1.263", "H 1.775 -2.136 2.635", "H 3.638 0.667 1.400"], "intermediate 2": ["O 0.586 2.006 2.048", "Si -0.800 1.326 1.555", "O -1.946 2.418 1.928", "O -1.083 -0.129 2.224", "O -0.677 1.099 -0.112", "Si -1.967 0.486 -1.336", "O -2.997 0.498 -0.043", "O -1.607 1.819 -2.240", "F -3.115 -0.116 -2.408", "O -0.442 -1.886 0.237", "C -0.251 -1.702 -0.966", "C 0.799 -2.428 -1.748", "O -0.948 -0.843 -1.678", "O 1.968 -2.034 1.705", "O 1.620 1.321 -1.093", "O 2.715 0.529 1.261", "H 1.428 1.512 1.872", "H -2.843 2.197 1.632", "H -0.979 -0.881 1.597", "H -3.897 0.186 -0.216", "H -2.075 1.865 -3.088", "H 2.506 -0.425 1.451", "H 1.597 -1.708 -1.993", "H 0.380 -2.791 -2.697", "H 1.217 -3.256 -1.165", "H 2.193 1.049 -0.332", "H 1.110 -2.106 1.234", "H 0.273 1.247 -0.540", "H 1.864 2.238 -1.294", "H 1.751 -2.173 2.640", "H 3.622 0.681 1.567"], "saddle 3": ["O 0.308 2.295 2.036", "Si -0.917 1.366 1.497", "O -2.261 2.207 1.890", "O -0.901 -0.107 2.208", "O -0.805 1.167 -0.141", "Si -2.294 -0.021 -1.438", "O -3.026 -0.090 0.017", "O -2.287 1.351 -2.310", "F -3.330 -0.878 -2.360", "O -0.179 -1.843 0.195", "C -0.069 -1.672 -1.013", "C 1.044 -2.235 -1.839", "O -0.947 -0.975 -1.722", "O 2.632 1.064 1.318", "O 1.570 1.506 -1.164", "O 2.259 -1.606 1.653", "H 1.215 1.928 1.887", "H -3.101 1.804 1.623", "H -0.778 -0.847 1.577", "H -3.856 -0.590 0.069", "H -1.767 2.086 -1.950", "H 1.426 -1.802 1.176", "H 1.535 -1.422 -2.395", "H 0.618 -2.927 -2.583", "H 1.768 -2.760 -1.206", "H 2.117 1.337 -0.358", "H 3.515 1.323 1.619", "H 0.097 1.309 -0.577", "H 1.785 0.786 -1.777", "H 2.550 0.089 1.492", "H 2.078 -1.841 2.576"], "the products' complex": ["O 1.730 0.943 2.446", "Si 0.217 1.274 1.941", "O -0.513 2.289 2.984", "O -0.763 -0.045 1.955", "O 0.247 1.895 0.420", "Si -2.207 -0.052 -1.672", "O -3.132 -0.897 -0.674", "O -1.775 1.418 -1.204", "F -2.991 0.117 -3.058", "O 0.141 -1.472 -0.253", "C 0.088 -1.534 -1.475", "C 1.104 -2.221 -2.328", "O -0.895 -0.965 -2.172", "O 2.756 -0.851 0.655", "O 2.373 1.314 -1.039", "O -3.499 -0.091 1.788", "H 2.236 0.290 1.902", "H -0.109 3.148 3.176", "H -0.592 -0.683 1.230", "H -3.324 -0.576 0.262", "H -1.011 1.604 -0.585", "H -2.544 0.022 2.004", "H 1.611 -1.461 -2.944", "H 0.599 -2.917 -3.014", "H 1.836 -2.749 -1.708", "H 3.083 1.973 -1.006", "H 3.467 -1.492 0.805", "H 1.070 1.747 -0.139", "H 2.712 0.540 -0.535", "H 1.966 -1.369 0.400", "H -3.881 0.799 1.840"]}, "run_times": ["search by a learned potential (OrbMol-v2) plus a model of solvation (31 atoms): 1,104 s on 32 vCPUs (AMD EPYC).", "convergence of saddles, with the descents to their ends, by B3LYP-D4 in C-PCM water, in PySCF, 4 runs (31 atoms): 951 to 1,208 s each on 16 vCPUs (AMD EPYC, Intel Xeon).", "relaxation of the lowest candidates by B3LYP-D4 in C-PCM water, in PySCF, 5 runs (31 atoms): 103 to 677 s each on 16 vCPUs (AMD EPYC, Intel Xeon).", "vibrations by B3LYP-D4 in C-PCM water, in PySCF, 7 runs (31 atoms): 835 to 1,164 s each on 32 vCPUs (AMD EPYC).", "def2-TZVPD single points in PySCF, in four functionals in SMD water, and in ωB97M-V also in C-PCM and a vacuum, 8 runs (31 atoms): 933 to 1,203 s each on 8 vCPUs (AMD EPYC, Intel Xeon).", "search by a learned potential (OrbMol-v2) plus a model of solvation, 3 runs (13 to 17 atoms): 110 to 685 s each on 16 vCPUs (AMD EPYC, Intel Xeon).", "relaxation of the lowest candidates by B3LYP-D4 in C-PCM water, in PySCF (14 atoms): 283 s on 8 vCPUs (AMD EPYC).", "vibrations by B3LYP-D4 in C-PCM water, in PySCF, 2 runs (14 to 17 atoms): 131 to 184 s each on 16 vCPUs (AMD EPYC).", "relaxation of the lowest candidates by B3LYP-D4 in C-PCM water, in PySCF, 4 runs (8 to 17 atoms): 30 to 272 s each on 4 vCPUs (AMD EPYC).", "search by a learned potential (OrbMol-v2) plus a model of solvation, 2 runs (8 to 9 atoms): 22 to 208 s each on 4 vCPUs (AMD EPYC).", "vibrations by B3LYP-D4 in C-PCM water, in PySCF, 3 runs (8 to 13 atoms): 50 to 291 s each on 4 vCPUs (AMD EPYC).", "def2-TZVPD single points in PySCF, in four functionals in SMD water, and in ωB97M-V also in C-PCM and a vacuum, 5 runs (8 to 17 atoms): 44 to 247 s each on 4 vCPUs (AMD EPYC, Intel Xeon)."]}